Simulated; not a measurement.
{"film": "amorphous In–Ga–Zn oxide (In:Ga:Zn = 1:1:2)", "defect": "one H in an oxygen vacancy", "method": "Plane-wave PAW DFT in VASP 6.6.1, with the potentials In_d, Ga_d_GW, Zn, O and H, at 450 eV, in a periodic amorphous cell of about 72 metal atoms, made self-consistent at the one k-point (¼, ¼, ¼). Each run begins with a rough one in PBEsol, which in a charged cell gives a BRMIX warning, as it starts from neutral atoms. Every run is a single point at a structure that r²SCAN relaxed in our DFT code, in a cell that a learned potential had quenched. A defect's structure is a minimum from a search about one site. It needn't be the lowest there, nor its charge the stable one. The cell has one defect for about 100 O, and a uniform background cancels any charge. Its O are matched to the perfect film's by the least movement, which also names any vacant site, and a distance from the defect is from the nearest of that site and its H. r²SCAN and LAK are meta-GGAs, and HSE06 is a screened hybrid. A quadrupole coupling, as NMR sees it, is C_Q = eQV_zz/h, where V_zz is the largest principal value in size of the electric field gradient at the nucleus, with the atoms at rest and no spin. η is that tensor's asymmetry, from 0 to 1, and near 1 the sign of C_Q means little. Q is 2.85783 for ²H, −25.58 for ¹⁷O, 772 for ¹¹⁵In, 107 for ⁷¹Ga and 122 for ⁶⁷Zn, in mb (Pyykkö, Mol. Phys. 116, 1328, 2018), the last good to 8%. The cores are frozen, so their polarisation is left out. The atoms described are any H, any hydroxyl's O, the nearest metal to any H on metal and, where electrons are trapped, the nearby metal or pair of metals whose spheres gain most s electrons in r²SCAN. Beside an H, those must also match the metals that hold the electrons in our DFT code. If that leaves no O or no metal, the most changed one is added, which is that within 4 Å whose 1s level the defect moves most, up or down. In, Ga and Zn count as bonded to O within 2.65, 2.35 and 2.5 Å, and to H within 2.45, 2.2 and 2.25, and H to O within 1.3.", "film's_making": "The film is modelled by 8 cubic, periodic and stoichiometric cells of 162 atoms, with no surface and no hydrogen of their own. A learned potential cooled each from a melt, at 30 K/ps from 1,900 to 700 K, at no pressure. Most compositions were cooled more slowly, but those like this one then tend to crystallise. r²SCAN relaxed the cells to zero pressure, though a cube keeps a shear stress of about 1 GPa, and aged them: it put a vacancy (neutral, and +2) or a proton at each O, or a hydride beside each metal atom, relaxed, undid that and relaxed again, and kept any form that was over 0.04 eV lower with no O–O or metal–metal bond. A wider search can still find lower ones. A sputtered or ALD film isn't made so, and its structure may differ.", "known_errors": "Against PySCF's r²SCAN with all electrons in 11 small molecules, the gradients at In, Ga and Zn were on average 10 to 12% too small with the usual potentials, and 2 to 4% with semicore ones, which free the next s and p shells. With either they were about 4% too small at O, and 3% too large at H. In four cells of amorphous InGaZnO₄, semicore potentials raised In's by 10%, Ga's by 9% and Zn's by 4%. No value here is corrected for that. In five defects' cells with the usual potentials, a cutoff of 600 eV or four k-points moved an element's in r²SCAN by under 1% on average. No larger cell was tried, and no second code has repeated a film.", "lab_check": "Against seven measured couplings of Zn, Ga and O in crystalline oxides and hydroxides, r²SCAN's median miss was 20%, which misses our bar of 15%, LAK's 20% and HSE06's 18%. r²SCAN's were 20 to 26% too small at three Ga, 43% at the one Zn, and up to 17% too large at three O. With semicore potentials, which we tried afterwards, its median miss was 18%. We found none at In or H, or in a film.", "series": "Quadrupole couplings: single H atoms in oxygen vacancies in amorphous In–Ga–Zn oxide (In:Ga:Zn = 1:1:2)", "cell": {"name": "cell 5, site 118", "atoms_with_no_defect": "In18 Ga18 Zn36 O90", "side_Å": 12.83, "film's_density_g/cm³": 5.67}, "charge": "+1", "hydrogen_is": "H on metal", "metals_about_the_vacant_site_in_the_perfect_film": "InGaZn", "atoms_within_4_Å_of_the_defect_or_described_below,_by_their_numbers_in_this_cell,_xyz_in_Å": "the vacant site: -0.30 -0.22 0.78; H 161: 0.00 0.00 0.00; Ga 22: -0.73 1.34 0.50; In 0: -0.52 -2.03 -0.21; O 145: -1.34 1.37 2.22; Zn 61: -1.95 -0.62 2.48; O 128: 0.82 -2.37 1.33; O 89: -2.30 -1.88 1.01; O 124: -2.54 1.23 -0.16; O 122: -1.76 -1.38 -1.76; O 111: 0.15 2.95 0.35; O 74: 1.96 1.39 2.01; O 149: -0.64 -0.76 3.87; O 160: 2.52 1.45 -1.35; Zn 41: -3.14 -0.63 -0.71; Ga 23: 2.95 1.30 0.46; Zn 47: 0.79 -2.01 3.28; O 101: -3.66 0.26 2.50; In 1: -0.63 1.42 4.21; O 117: 0.50 -2.14 -3.17; Zn 46: 1.15 3.21 2.01; O 80: 3.93 -0.23 0.14", "nuclei": [{"nucleus": "²H of atom 161", "is": "an H on metal", "neighbours_(and_how_many_O_each_metal_has)": "Ga at 1.60 Å (3 O), In at 2.10 Å (4 O); nearest O at 2.83 and 2.84 Å", "C_Q_MHz": {"r²SCAN": 0.078, "LAK": 0.081, "HSE06": 0.079}, "η": {"r²SCAN": 0.16, "LAK": 0.16, "HSE06": 0.16}}, {"nucleus": "¹⁷O of atom 89", "is": "the most changed O within 4 Å", "neighbours_(and_how_many_O_each_metal_has)": "Ga at 1.88 Å (4 O), Zn at 1.96 Å (4 O), In at 2.16 Å (4 O), Zn at 2.28 Å (4 O)", "from_the_defect_Å": 2.61, "in_the_perfect_film": "Ga at 1.83 Å (4 O), Zn at 2.01 Å (5 O), In at 2.20 Å (5 O), Zn at 2.22 Å (4 O)", "moved_from_there_Å": 0.18, "in_the_perfect_film_in_r²SCAN": {"C_Q_MHz": -3.0, "η": 0.16}, "C_Q_MHz": {"r²SCAN": -3.02, "LAK": -2.87, "HSE06": -3.15}, "η": {"r²SCAN": 0.74, "LAK": 0.71, "HSE06": 0.75}}, {"nucleus": "⁷¹Ga of atom 22", "is": "the nearest metal to an H on metal", "neighbours": "O at 1.83, 1.84 and 1.92 Å; H at 1.60 Å; nearest metal Ga at 2.97 Å", "from_the_defect_Å": 1.6, "in_the_perfect_film": "O at 1.78, 1.84, 1.87 and 1.93 Å; nearest metal Zn at 2.79 Å", "moved_from_there_Å": 0.22, "in_the_perfect_film_in_r²SCAN": {"C_Q_MHz": -24.1, "η": 0.49}, "C_Q_MHz": {"r²SCAN": 18.2, "LAK": 18.1, "HSE06": 18.7}, "η": {"r²SCAN": 0.58, "LAK": 0.57, "HSE06": 0.55}}], "other_atoms_within_4_Å": {"columns": "the atom (and its neighbours), its distance from the defect in Å, C_Q in MHz in the perfect film in r²SCAN, the same here in r²SCAN, LAK and HSE06, and η here in r²SCAN", "rows": ["In 0 (4 O and 1 H, was 5 O) 2.07 390 305 300 325 0.84", "O 145 (In2GaZn) 2.39 4.77 -3.46 -3.31 -3.59 0.66", "Zn 61 (4 O, was 5 O) 2.40 22.2 31.5 32.2 31.8 0.61", "O 128 (InGaZn) 2.49 4.50 5.58 5.13 5.82 0.45", "O 124 (In2GaZn) 2.82 -2.17 -2.03 -1.95 -2.07 0.70", "O 122 (InGaZn) 2.85 5.44 5.85 5.31 6.09 0.47", "O 111 (Ga2Zn) 2.97 4.11 4.24 3.96 4.38 0.59", "O 74 (GaZn2) 3.03 5.33 4.59 4.30 4.72 0.75", "O 149 (In2Zn2) 3.16 3.02 2.33 2.17 2.43 0.48", "O 160 (InGaZn) 3.20 5.41 5.34 4.94 5.49 0.61", "Zn 41 (4 O) 3.23 -29.4 33.0 33.5 33.6 0.92", "Ga 23 (4 O) 3.25 -20.8 -18.1 -18.2 -19.2 0.56", "Zn 47 (4 O) 3.26 -20.3 -15.2 -15.4 -16.0 0.76", "O 101 (In3Zn) 3.81 -1.94 2.88 2.81 2.95 0.32", "In 1 (5 O) 3.82 213 209 206 221 0.53", "O 117 (InGaZn) 3.86 4.50 4.23 3.86 4.43 0.75", "Zn 46 (4 O) 3.92 -10.6 -10.7 -10.9 -10.9 0.90", "O 80 (GaZn2) 3.94 4.39 4.35 3.94 4.56 0.15"]}, "run_times": ["r²SCAN ground state, with core levels and field gradients, in VASP, 2 runs (162 atoms): 559 to 778 s each on 16 vCPUs (AMD EPYC).", "LAK ground state, with core levels and field gradients, in VASP (162 atoms): 838 s on 16 vCPUs (AMD EPYC).", "HSE06 ground state, with core levels and field gradients, in VASP (162 atoms): 2,247 s on 16 vCPUs (Intel Xeon)."]}